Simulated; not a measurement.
{"formula": "Ag4TeS5", "space_group": "I4/m", "property": "surface energy and work function", "of": {"face": "(1 1 0)", "termination": "Ag, with S at 0.13 Å, S at 1.14 Å, Ag at 1.23 Å and TeS at 2.42 Å beneath it as cut"}, "method": {"name": "r²SCAN on a slab", "program": "dft", "known_error": "In our r²SCAN tests, work functions were 0.2 eV too low on average and up to 0.7 (37 faces of 16 crystals), and five elements' mean surface energies within 21% of measurement; compounds' are untested."}, "notes": ["The surface stress is rough: in our test on one face of a metal, it went from 0.8 to 1.9 N/m with the mesh and the thickness.", "The cut breaks 18.7 Ag–S (2.62 to 2.84 Å) bonds per nm², for the two new faces together.", "The slab is bare and stoichiometric. A learned potential (PET-OMat) chose its cut and starting positions, from which r²SCAN relaxed it, with its middle held. A reconstruction may have been missed, and no other thickness was tried.", "The values leave out spin–orbit coupling."], "structure": {"cell": {"a": 8.588, "c": 5.276}, "sites": [["Ag", "8h", 0.2035, 0.3986, 0], ["Te", "2a", 0, 0, 0], ["S", "2b", 0, 0, 0.5], ["S", "8h", 0.0832, 0.7061, 0]], "relaxed_in": "r²SCAN", "starting_structure": "a calculated one from the Alexandria database", "slab": {"atoms": 30, "thickness_A": 18.2, "surface_cell": {"a": 5.28, "b": 6.62, "gamma": 66.5}}}, "values": {"surface_energy_J_per_m2": 0.42, "work_function_eV": 5.16, "tensile_surface_stress_averaged_over_directions_N_per_m": 0.9, "outer_atoms_move_out_from_slab_middle_A": {"Ag": -0.17}}, "ground_state": {"method": "r²SCAN", "program": "dft", "energy_above_hull_meV_per_atom": 56, "magnetic_order": "none"}, "run_times": {"this_property": ["The learned potential PET-OMat, first guess at the structure, which DFT may not use (10 atoms): 10 s on 4 vCPUs (AMD EPYC).", "The learned potential PET-OMat, screening and relaxations of candidate slabs, 3 runs (at most 112 atoms): from 1.9 min (1 face) to 8.6 min (14 faces) on 16 vCPUs (Intel Xeon), summing to 13 min.", "r²SCAN relaxation in a fixed cell, 4 runs (cell with vacuum): from 40 s (30 atoms, 49 k-points, 6 steps) to 1.9 min (60 atoms, 20 k-points, 6 steps) on 16 vCPUs (AMD EPYC), summing to 5.1 min.", "r²SCAN single point, 8 runs: from 14 s (10 atoms, 11×11×11 k-mesh) to 2.3 min (60 atoms, 42 k-points, cell with vacuum) on 16 vCPUs (AMD EPYC), summing to 8.4 min.", "Together these used 7.0 vCPU-hours.", "These runs were for 4 cuts of its faces together."]}}